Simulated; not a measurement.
{"subject": "A step of wet etching: the Si–N bond of Si(NH₂)₂(OH)–N(SiH₃)₂, attacked in water by HF with HCl, with 3 further water molecules", "context": "The cluster is a free molecule that stands for one site of silicon nitride, with no lattice to hold it. The etchant is met in HF–HCl cleans. Clusters and etchants are crossed systematically, so this needn't be a workable etch, and one step's rate isn't a film's etch rate.", "cluster_smiles": "N[Si:1](N)(O)[N:2]([SiH3])[SiH3]", "etchant_smiles": "[FH:3].Cl", "numbered_atoms": "1 is the centre, 2 leaves it, and 3 or an atom like it attacks. Protons on N, O, S and halogens are free to move, so the names are of the starting forms.", "total_charge": 0, "method": {"search": "A learned potential (OrbMol-v2), with a correction for the solvent that we fitted to DFT, searched at random for the complexes, intermediates and saddles, with protons passing directly or by way of the other molecules. It kept only paths on which the named etchant breaks the named bond, though a water may bind the centre too, and which leave the cluster's other bonds whole. So an attack by another of the molecules, on another bond or on a capping group may be faster. Most of that search ran on a quicker network that we taught to copy the potential, which then refined the lowest. All structures are closed shells, so no path by way of radicals, or of the solid's own electrons and holes, was searched.", "structures_and_vibrations": "B3LYP-D4 in PySCF, in a C-PCM continuum of water with SMD's radii (but at least 2 Å for metals), then converged the lowest candidates, followed each saddle downhill to both its ends by relaxations in short steps, and gave the vibrations, by differences of its forces. Its basis is def2-SVP on H to F, and def2-TZVP on heavier atoms without the main groups' f functions, with diffuse functions on N, chalcogens and halogens. Every structure, vibration and energy here is from DFT or beyond. ", "energies": "Final energies are single points by PySCF, in the def2-TZVPD basis with density fitting, in SMD's continuum of water at 25 °C, with SMD18's radii for Br and I and at least 2 Å for each metal. Elements past Kr have def2's scalar-relativistic core potentials, and there is no other relativity, no spin–orbit coupling and no counterpoise correction. The second continuum is C-PCM, with 1.2 times the van der Waals radii (1.32 Å for H, and at least 2.4 Å for metals) and no surface tensions. The values in a vacuum are on the same structures. There most ions with two or more negative charges don't bind their last electrons, which only the basis holds in. CCSD(T) is a composite estimate of its basis limit in a vacuum, with ωB97M-V's solvation energy added: Hartree–Fock in quadruple zeta, MP2's correlation extrapolated from triple and quadruple zeta (both by PySCF), and Psi4's DLPNO-CCSD(T) less its local MP2 in triple zeta, with its normal cut-offs, but for a tight one on pairs and looser ones on triples. The bases are jun-cc-pV(n+d)Z for H, B to F and Al to Cl, cc-pwCVnZ for the d block, and aug-cc-pwCVnZ less its highest diffuse shell for the heavier p block, with core potentials from Cu on. The d block's outer cores and the heavier p block's d shells are correlated, and other cores are frozen. On 14 small reactions of ours, the local approximation was 0.014 eV (0.6% of their mean size) from canonical CCSD(T) on average, and at most 0.04 eV (3%), and bound every complex a little too weakly.", "charges_and_bond_orders": "Charges, Wiberg's bond orders (both in intrinsic atomic orbitals) and frontier levels are ωB97M-V's in SMD. Atoms are numbered by their lines in that point's own structure, and angles are in degrees.", "free_energies": "A free energy adds to each method's energy the zero-point and thermal terms of a rigid rotor and harmonic oscillator, with Grimme's free-rotor entropy for soft modes, at 1 mol/L. Each state is the lowest arrangement that was found for it, with no symmetry number or entropy of conformers, so values are for one bond. Changes of conformer and of hydrogen bonds, the moves of protons away from an intermediate's centre or within the reactants' and products' complexes, and a metal's uptake of water are all taken to be fast.", "barriers_and_rates": "The barrier is the largest rise in free energy along the path, from the separate reactants, their complex, or any intermediate that is reached before that rise's top. B3LYP-D4, with estimated thermal terms, judges which minima off the path are so reached. But where such a minimum seemed deep enough to raise the barrier, and its way in lay within about 30 kJ/mol of that top, ωB97M-V at 25 °C settles it for all methods. Every method's barrier is along the path that is lowest by ωB97M-V, which needn't be its own lowest. Rates are Eyring's, with no tunnelling or recrossing. The continuum is that of pure water at 25 °C at every temperature, which is a rough stand-in for a hot or concentrated bath, and its own entropy is counted in the energy. Bringing molecules together costs a gas's entropy here, so a barrier from the separate reactants probably grows too fast with temperature, by roughly 15 kJ/mol in 100 K, and these rates give no reliable activation energy."}, "known_errors": "These calculations missed their check against measurements, in every method. On 31 measured rates of molecules in water, ωB97M-V's barriers are 13 kJ/mol (17%) off on average, which is over a hundredfold in rate. It orders 49 of 53 clearly different pairs of molecules' rates rightly, but its differences are about as far off as the measured ones are large. Against 19 etch rates of Si, Ge and their compounds, each taken as one site's barrier, it's 27 kJ/mol (30%) off, and orders only 16 of 21 clear pairs rightly, so it doesn't predict selectivities. Its 22 activation energies are 30 kJ/mol (51%) too low on average. No molecule tested an oxidation, fluoride's attack on Si, or any bond of Si or Ge but Si–O, and nothing tested HfO₂, ZrO₂, a low-k film or any III–V compound but AlN. For Si–N bonds, ωB97M-V's barriers are 38 kJ/mol (40%) too low on average against six etch rates of silicon nitride, and they wrongly make it faster than silica in dilute HF. In our own tests, three new searches in place of the one, with an earlier and less thorough way of following them up, moved 102 barriers by 4 kJ/mol (6%) on average, 13 of them by over 10, and by at most 26. Converging and vibrating the structures again in a triple-zeta basis on every atom moved 21 smaller cases' barriers by 1.2 kJ/mol (1.4%) on average, and by at most 4. The forces leave out the grid's response. Adding it, on a finer grid, moved 34 structures' free energies by 0.3 kJ/mol on average (0.4% of a typical barrier), and by at most 3.", "separate_reactants": {"about": "The zero of every level is the cluster alone at 1 mol/L, and the etchant together with its waters at 1 mol/L, each in the continuum. That leaves out the coming together of Cl⁻, H₃O⁺ and HF from a dilute bath, whose free energy is +45 kJ/mol by ωB97M-V at 1 mol/L, from three waters round each.", "cluster": {"centre": "Si2", "centre's_charge": 1.79, "centre's_neighbours": [{"atoms": "Si2–N5", "group": "N(Si)(Si), which leaves", "length_ang": 1.739, "bond_order": 0.7, "charge": -1.34, "hydrogen_bonds_accepted": 0}, {"atoms": "Si2–N1", "group": "NH₂", "length_ang": 1.707, "bond_order": 0.82, "charge": -1.05, "hydrogen_bonds_accepted": 0, "angle_from_the_leaving_atom": 119}, {"atoms": "Si2–N3", "group": "NH₂", "length_ang": 1.704, "bond_order": 0.83, "charge": -1.05, "hydrogen_bonds_accepted": 0, "angle_from_the_leaving_atom": 107}, {"atoms": "Si2–O4", "group": "OH", "length_ang": 1.661, "bond_order": 0.71, "charge": -0.91, "hydrogen_bonds_accepted": 0, "angle_from_the_leaving_atom": 101}], "highest_filled_eV": -9.498, "lowest_empty_eV": 0.801}, "etchant_with_its_waters": {"molecules": "Cl⁻ + HF + H₃O⁺ + 2 H₂O", "highest_filled_eV": -9.801, "imaginary_modes_counted_as_real_per_cm": ["38i"]}}, "mechanism": "associative: the centre takes a new group, and the bond breaks afterwards", "lowest_path_found": [{"point": "the reactants' complex", "molecules": "Si₃H₁₂N₃O⁺ + HF + Cl⁻ + 3 H₂O", "free_energy_at_25_C_kJ_per_mol": {"ωB97M-V": -27.4, "PBE0-D3(BJ)": -29.2, "r²SCAN-D4": -24.5, "LC-ωPBE-D3(BJ)": -25.2, "ωB97M-V in C-PCM": -33.2}, "energy_without_thermal_terms_by_ωB97M-V_kJ_per_mol": -99.6, "centre": "Si2", "centre's_charge": 1.81, "centre's_neighbours": [{"atoms": "Si2–N5", "group": "N(Si)(Si), which leaves", "length_ang": 1.706, "bond_order": 0.8, "charge": -1.33, "hydrogen_bonds_accepted": 0}, {"atoms": "Si2–N1", "group": "NH₂", "length_ang": 1.688, "bond_order": 0.88, "charge": -1.05, "hydrogen_bonds_accepted": 0, "angle_from_the_leaving_atom": 112}, {"atoms": "Si2–N3", "group": "NH₃", "length_ang": 1.837, "bond_order": 0.55, "charge": -0.8, "hydrogen_bonds_accepted": 0, "angle_from_the_leaving_atom": 109}, {"atoms": "Si2–O4", "group": "OH", "length_ang": 1.622, "bond_order": 0.8, "charge": -0.91, "hydrogen_bonds_accepted": 0, "angle_from_the_leaving_atom": 107}]}, {"point": "saddle 1", "what": "Between the two ends of its descents, Si2–F8 forms and H24 moves from F8 to O12.", "unstable_mode_per_cm": "219i", "that_mode_mostly_changes": ["F8–H24", "Si2–F8", "O12–H24"], "free_energy_at_25_C_kJ_per_mol": {"ωB97M-V": -9.0, "PBE0-D3(BJ)": -5.9, "r²SCAN-D4": -10.2, "LC-ωPBE-D3(BJ)": -6.7, "ωB97M-V in C-PCM": -9.2}, "energy_without_thermal_terms_by_ωB97M-V_kJ_per_mol": -86.1, "centre": "Si2", "centre's_charge": 1.79, "centre's_neighbours": [{"atoms": "Si2–N5", "group": "N(Si)(Si), which leaves", "length_ang": 1.715, "bond_order": 0.76, "charge": -1.33, "hydrogen_bonds_accepted": 0}, {"atoms": "Si2–N1", "group": "NH₂", "length_ang": 1.705, "bond_order": 0.84, "charge": -1.0, "hydrogen_bonds_accepted": 1, "angle_from_the_leaving_atom": 121}, {"atoms": "Si2–N3", "group": "NH₃", "length_ang": 1.898, "bond_order": 0.49, "charge": -0.77, "hydrogen_bonds_accepted": 0, "angle_from_the_leaving_atom": 100}, {"atoms": "Si2–O4", "group": "OH", "length_ang": 1.623, "bond_order": 0.8, "charge": -0.9, "hydrogen_bonds_accepted": 0, "angle_from_the_leaving_atom": 110}, {"atoms": "Si2–F8", "group": "F", "length_ang": 2.343, "bond_order": 0.16, "charge": -0.6, "hydrogen_bonds_accepted": 1, "angle_from_the_leaving_atom": 86}], "other_changing_bonds": [{"atoms": "F8–H24", "length_ang": 1.166, "bond_order": 0.38}, {"atoms": "O12–H24", "length_ang": 1.185, "bond_order": 0.45}]}, {"point": "intermediate 1", "what": "an adduct", "molecules": "Si₃H₁₂N₃OF + Cl⁻ + H₃O⁺ + 2 H₂O", "free_energy_at_25_C_kJ_per_mol": {"ωB97M-V": -40.4, "PBE0-D3(BJ)": -41.0, "r²SCAN-D4": -44.1, "LC-ωPBE-D3(BJ)": -39.2, "ωB97M-V in C-PCM": -42.0}, "energy_without_thermal_terms_by_ωB97M-V_kJ_per_mol": -128.0, "centre": "Si2", "centre's_charge": 1.81, "centre's_neighbours": [{"atoms": "Si2–N5", "group": "N(Si)(Si), which leaves", "length_ang": 1.757, "bond_order": 0.68, "charge": -1.34, "hydrogen_bonds_accepted": 0}, {"atoms": "Si2–N1", "group": "NH₂", "length_ang": 1.76, "bond_order": 0.73, "charge": -0.96, "hydrogen_bonds_accepted": 1, "angle_from_the_leaving_atom": 120}, {"atoms": "Si2–N3", "group": "NH₃", "length_ang": 1.994, "bond_order": 0.42, "charge": -0.77, "hydrogen_bonds_accepted": 0, "angle_from_the_leaving_atom": 91}, {"atoms": "Si2–O4", "group": "OH", "length_ang": 1.682, "bond_order": 0.71, "charge": -0.87, "hydrogen_bonds_accepted": 1, "angle_from_the_leaving_atom": 116}, {"atoms": "Si2–F8", "group": "F", "length_ang": 1.71, "bond_order": 0.5, "charge": -0.64, "hydrogen_bonds_accepted": 0, "angle_from_the_leaving_atom": 96}]}, {"point": "saddle 2", "what": "Between the two ends of its descents, H29 moves from O11 to N1.", "unstable_mode_per_cm": "486i", "that_mode_mostly_changes": ["N1–H29", "O11–H29"], "free_energy_at_25_C_kJ_per_mol": {"ωB97M-V": -45.1, "PBE0-D3(BJ)": -47.2, "r²SCAN-D4": -50.6, "LC-ωPBE-D3(BJ)": -45.2, "ωB97M-V in C-PCM": -47.7}, "energy_without_thermal_terms_by_ωB97M-V_kJ_per_mol": -127.0, "note": "By ωB97M-V, with the thermal terms, it lies under a neighbouring minimum, and so is no barrier from that side.", "centre": "Si2", "centre's_charge": 1.82, "centre's_neighbours": [{"atoms": "Si2–N5", "group": "N(Si)(Si), which leaves", "length_ang": 1.753, "bond_order": 0.69, "charge": -1.34, "hydrogen_bonds_accepted": 0}, {"atoms": "Si2–N1", "group": "NH₂", "length_ang": 1.78, "bond_order": 0.69, "charge": -0.92, "hydrogen_bonds_accepted": 1, "angle_from_the_leaving_atom": 119}, {"atoms": "Si2–N3", "group": "NH₃", "length_ang": 1.986, "bond_order": 0.42, "charge": -0.77, "hydrogen_bonds_accepted": 0, "angle_from_the_leaving_atom": 91}, {"atoms": "Si2–O4", "group": "OH", "length_ang": 1.677, "bond_order": 0.72, "charge": -0.87, "hydrogen_bonds_accepted": 1, "angle_from_the_leaving_atom": 117}, {"atoms": "Si2–F8", "group": "F", "length_ang": 1.707, "bond_order": 0.51, "charge": -0.64, "hydrogen_bonds_accepted": 0, "angle_from_the_leaving_atom": 96}], "other_changing_bonds": [{"atoms": "N1–H29", "length_ang": 1.403, "bond_order": 0.34}, {"atoms": "O11–H29", "length_ang": 1.14, "bond_order": 0.5}]}, {"point": "intermediate 2", "what": "an adduct", "molecules": "Si₃H₁₃N₃OF⁺ + Cl⁻ + 3 H₂O", "free_energy_at_25_C_kJ_per_mol": {"ωB97M-V": -99.6, "PBE0-D3(BJ)": -91.8, "r²SCAN-D4": -94.3, "LC-ωPBE-D3(BJ)": -96.6, "ωB97M-V in C-PCM": -103.5}, "energy_without_thermal_terms_by_ωB97M-V_kJ_per_mol": -177.6, "centre": "Si2", "centre's_charge": 1.84, "centre's_neighbours": [{"atoms": "Si2–N5", "group": "N(Si)(Si), which leaves", "length_ang": 1.741, "bond_order": 0.69, "charge": -1.35, "hydrogen_bonds_accepted": 0}, {"atoms": "Si2–N1", "group": "NH₃", "length_ang": 1.933, "bond_order": 0.47, "charge": -0.76, "hydrogen_bonds_accepted": 0, "angle_from_the_leaving_atom": 96}, {"atoms": "Si2–N3", "group": "NH₃", "length_ang": 1.944, "bond_order": 0.47, "charge": -0.77, "hydrogen_bonds_accepted": 0, "angle_from_the_leaving_atom": 95}, {"atoms": "Si2–O4", "group": "OH", "length_ang": 1.638, "bond_order": 0.79, "charge": -0.92, "hydrogen_bonds_accepted": 0, "angle_from_the_leaving_atom": 117}, {"atoms": "Si2–F8", "group": "F", "length_ang": 1.647, "bond_order": 0.58, "charge": -0.59, "hydrogen_bonds_accepted": 0, "angle_from_the_leaving_atom": 113}]}, {"point": "saddle 3", "what": "Between the two ends of its descents, Si2–O11 forms.", "unstable_mode_per_cm": "56i", "that_mode_mostly_changes": ["Si2–O11"], "free_energy_at_25_C_kJ_per_mol": {"ωB97M-V": -89.4, "PBE0-D3(BJ)": -76.1, "r²SCAN-D4": -82.6, "LC-ωPBE-D3(BJ)": -83.3, "ωB97M-V in C-PCM": -92.7}, "energy_without_thermal_terms_by_ωB97M-V_kJ_per_mol": -174.4, "centre": "Si2", "centre's_charge": 1.83, "centre's_neighbours": [{"atoms": "Si2–N5", "group": "N(Si)(Si), which leaves", "length_ang": 1.746, "bond_order": 0.69, "charge": -1.34, "hydrogen_bonds_accepted": 0}, {"atoms": "Si2–N1", "group": "NH₃", "length_ang": 1.925, "bond_order": 0.47, "charge": -0.75, "hydrogen_bonds_accepted": 0, "angle_from_the_leaving_atom": 99}, {"atoms": "Si2–N3", "group": "NH₃", "length_ang": 1.925, "bond_order": 0.49, "charge": -0.76, "hydrogen_bonds_accepted": 0, "angle_from_the_leaving_atom": 99}, {"atoms": "Si2–O4", "group": "OH", "length_ang": 1.655, "bond_order": 0.74, "charge": -0.92, "hydrogen_bonds_accepted": 0, "angle_from_the_leaving_atom": 108}, {"atoms": "Si2–F8", "group": "F", "length_ang": 1.664, "bond_order": 0.55, "charge": -0.6, "hydrogen_bonds_accepted": 0, "angle_from_the_leaving_atom": 103}, {"atoms": "Si2–O11", "group": "OH₂", "length_ang": 2.811, "bond_order": 0.08, "charge": -0.78, "hydrogen_bonds_accepted": 0, "angle_from_the_leaving_atom": 172}]}, {"point": "intermediate 3", "what": "an adduct", "molecules": "Si₃H₁₅N₃O₂F⁺ + Cl⁻ + 2 H₂O", "free_energy_at_25_C_kJ_per_mol": {"ωB97M-V": -106.7, "PBE0-D3(BJ)": -93.5, "r²SCAN-D4": -100.4, "LC-ωPBE-D3(BJ)": -103.8, "ωB97M-V in C-PCM": -109.7}, "energy_without_thermal_terms_by_ωB97M-V_kJ_per_mol": -200.2, "centre": "Si2", "centre's_charge": 1.79, "centre's_neighbours": [{"atoms": "Si2–N5", "group": "N(Si)(Si), which leaves", "length_ang": 1.8, "bond_order": 0.63, "charge": -1.33, "hydrogen_bonds_accepted": 0}, {"atoms": "Si2–N1", "group": "NH₃", "length_ang": 1.942, "bond_order": 0.46, "charge": -0.75, "hydrogen_bonds_accepted": 0, "angle_from_the_leaving_atom": 93}, {"atoms": "Si2–N3", "group": "NH₃", "length_ang": 1.958, "bond_order": 0.46, "charge": -0.75, "hydrogen_bonds_accepted": 0, "angle_from_the_leaving_atom": 94}, {"atoms": "Si2–O4", "group": "OH", "length_ang": 1.702, "bond_order": 0.64, "charge": -0.93, "hydrogen_bonds_accepted": 0, "angle_from_the_leaving_atom": 95}, {"atoms": "Si2–F8", "group": "F", "length_ang": 1.701, "bond_order": 0.49, "charge": -0.62, "hydrogen_bonds_accepted": 0, "angle_from_the_leaving_atom": 93}, {"atoms": "Si2–O11", "group": "OH₂", "length_ang": 1.934, "bond_order": 0.39, "charge": -0.7, "hydrogen_bonds_accepted": 0, "angle_from_the_leaving_atom": 176}]}, {"point": "saddle 4", "what": "Between the two ends of its descents, H28 moves from O10 to O11.", "unstable_mode_per_cm": "434i", "that_mode_mostly_changes": ["O10–H28", "O11–H28"], "free_energy_at_25_C_kJ_per_mol": {"ωB97M-V": -79.0, "PBE0-D3(BJ)": -70.4, "r²SCAN-D4": -79.7, "LC-ωPBE-D3(BJ)": -78.2, "ωB97M-V in C-PCM": -81.1}, "energy_without_thermal_terms_by_ωB97M-V_kJ_per_mol": -168.3, "note": "By ωB97M-V, with the thermal terms, it lies under a neighbouring minimum, and so is no barrier from that side.", "centre": "Si2", "centre's_charge": 1.78, "centre's_neighbours": [{"atoms": "Si2–N5", "group": "N(Si)(Si), which leaves", "length_ang": 1.816, "bond_order": 0.62, "charge": -1.32, "hydrogen_bonds_accepted": 0}, {"atoms": "Si2–N1", "group": "NH₃", "length_ang": 1.975, "bond_order": 0.46, "charge": -0.75, "hydrogen_bonds_accepted": 0, "angle_from_the_leaving_atom": 175}, {"atoms": "Si2–N3", "group": "NH₃", "length_ang": 1.963, "bond_order": 0.45, "charge": -0.75, "hydrogen_bonds_accepted": 0, "angle_from_the_leaving_atom": 91}, {"atoms": "Si2–O4", "group": "OH", "length_ang": 1.723, "bond_order": 0.6, "charge": -0.93, "hydrogen_bonds_accepted": 0, "angle_from_the_leaving_atom": 95}, {"atoms": "Si2–F8", "group": "F", "length_ang": 1.74, "bond_order": 0.46, "charge": -0.6, "hydrogen_bonds_accepted": 1, "angle_from_the_leaving_atom": 91}, {"atoms": "Si2–O10", "group": "OH", "length_ang": 1.805, "bond_order": 0.51, "charge": -0.78, "hydrogen_bonds_accepted": 1, "angle_from_the_leaving_atom": 94}], "other_changing_bonds": [{"atoms": "O10–H28", "length_ang": 1.239, "bond_order": 0.39}, {"atoms": "O11–H28", "length_ang": 1.176, "bond_order": 0.45}]}, {"point": "intermediate 4", "what": "an adduct", "molecules": "Si₃H₁₄N₃O₂F + Cl⁻ + H₃O⁺ + H₂O", "free_energy_at_25_C_kJ_per_mol": {"ωB97M-V": -73.8, "PBE0-D3(BJ)": -64.8, "r²SCAN-D4": -74.2, "LC-ωPBE-D3(BJ)": -72.3, "ωB97M-V in C-PCM": -75.0}, "energy_without_thermal_terms_by_ωB97M-V_kJ_per_mol": -168.3, "centre": "Si2", "centre's_charge": 1.78, "centre's_neighbours": [{"atoms": "Si2–N5", "group": "N(Si)(Si), which leaves", "length_ang": 1.821, "bond_order": 0.61, "charge": -1.32, "hydrogen_bonds_accepted": 0}, {"atoms": "Si2–N1", "group": "NH₃", "length_ang": 1.979, "bond_order": 0.45, "charge": -0.75, "hydrogen_bonds_accepted": 0, "angle_from_the_leaving_atom": 174}, {"atoms": "Si2–N3", "group": "NH₃", "length_ang": 1.973, "bond_order": 0.44, "charge": -0.75, "hydrogen_bonds_accepted": 0, "angle_from_the_leaving_atom": 91}, {"atoms": "Si2–O4", "group": "OH", "length_ang": 1.727, "bond_order": 0.6, "charge": -0.93, "hydrogen_bonds_accepted": 0, "angle_from_the_leaving_atom": 95}, {"atoms": "Si2–F8", "group": "F", "length_ang": 1.747, "bond_order": 0.45, "charge": -0.6, "hydrogen_bonds_accepted": 1, "angle_from_the_leaving_atom": 91}, {"atoms": "Si2–O10", "group": "OH", "length_ang": 1.781, "bond_order": 0.54, "charge": -0.82, "hydrogen_bonds_accepted": 1, "angle_from_the_leaving_atom": 95}]}, {"point": "saddle 5", "what": "Between the two ends of its descents, H25 moves from O12 to N5.", "unstable_mode_per_cm": "796i", "that_mode_mostly_changes": ["N5–H25", "O12–H25"], "free_energy_at_25_C_kJ_per_mol": {"ωB97M-V": -47.5, "PBE0-D3(BJ)": -39.9, "r²SCAN-D4": -48.7, "LC-ωPBE-D3(BJ)": -49.3, "ωB97M-V in C-PCM": -48.8}, "energy_without_thermal_terms_by_ωB97M-V_kJ_per_mol": -142.6, "centre": "Si2", "centre's_charge": 1.79, "centre's_neighbours": [{"atoms": "Si2–N5", "group": "N(Si)(Si), which leaves", "length_ang": 1.906, "bond_order": 0.53, "charge": -1.24, "hydrogen_bonds_accepted": 1}, {"atoms": "Si2–N1", "group": "NH₃", "length_ang": 1.962, "bond_order": 0.45, "charge": -0.75, "hydrogen_bonds_accepted": 0, "angle_from_the_leaving_atom": 95}, {"atoms": "Si2–N3", "group": "NH₃", "length_ang": 1.985, "bond_order": 0.43, "charge": -0.75, "hydrogen_bonds_accepted": 0, "angle_from_the_leaving_atom": 94}, {"atoms": "Si2–O4", "group": "OH", "length_ang": 1.722, "bond_order": 0.6, "charge": -0.92, "hydrogen_bonds_accepted": 0, "angle_from_the_leaving_atom": 89}, {"atoms": "Si2–F8", "group": "F", "length_ang": 1.724, "bond_order": 0.49, "charge": -0.65, "hydrogen_bonds_accepted": 0, "angle_from_the_leaving_atom": 177}, {"atoms": "Si2–O10", "group": "OH", "length_ang": 1.747, "bond_order": 0.58, "charge": -0.88, "hydrogen_bonds_accepted": 1, "angle_from_the_leaving_atom": 87}], "other_changing_bonds": [{"atoms": "N5–H25", "length_ang": 1.408, "bond_order": 0.34}, {"atoms": "O12–H25", "length_ang": 1.156, "bond_order": 0.49}]}, {"point": "intermediate 5", "what": "an adduct", "molecules": "Si₃H₁₅N₃O₂F⁺ + Cl⁻ + 2 H₂O", "free_energy_at_25_C_kJ_per_mol": {"ωB97M-V": -106.6, "PBE0-D3(BJ)": -91.5, "r²SCAN-D4": -97.5, "LC-ωPBE-D3(BJ)": -104.8, "ωB97M-V in C-PCM": -109.9}, "energy_without_thermal_terms_by_ωB97M-V_kJ_per_mol": -205.1, "centre": "Si2", "centre's_charge": 1.8, "centre's_neighbours": [{"atoms": "Si2–N5", "group": "NH(Si)(Si), which leaves", "length_ang": 2.002, "bond_order": 0.43, "charge": -1.09, "hydrogen_bonds_accepted": 0}, {"atoms": "Si2–N1", "group": "NH₃", "length_ang": 1.958, "bond_order": 0.45, "charge": -0.76, "hydrogen_bonds_accepted": 0, "angle_from_the_leaving_atom": 173}, {"atoms": "Si2–N3", "group": "NH₃", "length_ang": 1.938, "bond_order": 0.48, "charge": -0.76, "hydrogen_bonds_accepted": 0, "angle_from_the_leaving_atom": 89}, {"atoms": "Si2–O4", "group": "OH", "length_ang": 1.716, "bond_order": 0.62, "charge": -0.92, "hydrogen_bonds_accepted": 0, "angle_from_the_leaving_atom": 91}, {"atoms": "Si2–F8", "group": "F", "length_ang": 1.71, "bond_order": 0.49, "charge": -0.62, "hydrogen_bonds_accepted": 0, "angle_from_the_leaving_atom": 88}, {"atoms": "Si2–O11", "group": "OH", "length_ang": 1.718, "bond_order": 0.6, "charge": -0.9, "hydrogen_bonds_accepted": 1, "angle_from_the_leaving_atom": 93}]}, {"point": "saddle 6", "what": "Between the two ends of its descents, Si2–N5 breaks.", "unstable_mode_per_cm": "96i", "that_mode_mostly_changes": ["Si2–N5"], "free_energy_at_25_C_kJ_per_mol": {"ωB97M-V": -89.8, "PBE0-D3(BJ)": -73.7, "r²SCAN-D4": -81.8, "LC-ωPBE-D3(BJ)": -81.9, "ωB97M-V in C-PCM": -95.8}, "energy_without_thermal_terms_by_ωB97M-V_kJ_per_mol": -184.4, "centre": "Si2", "centre's_charge": 1.85, "centre's_neighbours": [{"atoms": "Si2–N5", "group": "NH(Si)(Si), which leaves", "length_ang": 2.637, "bond_order": 0.14, "charge": -1.15, "hydrogen_bonds_accepted": 0}, {"atoms": "Si2–N1", "group": "NH₃", "length_ang": 1.901, "bond_order": 0.5, "charge": -0.77, "hydrogen_bonds_accepted": 0, "angle_from_the_leaving_atom": 85}, {"atoms": "Si2–N3", "group": "NH₃", "length_ang": 1.881, "bond_order": 0.51, "charge": -0.78, "hydrogen_bonds_accepted": 0, "angle_from_the_leaving_atom": 177}, {"atoms": "Si2–O4", "group": "OH", "length_ang": 1.692, "bond_order": 0.67, "charge": -0.88, "hydrogen_bonds_accepted": 1, "angle_from_the_leaving_atom": 80}, {"atoms": "Si2–F8", "group": "F", "length_ang": 1.686, "bond_order": 0.54, "charge": -0.61, "hydrogen_bonds_accepted": 0, "angle_from_the_leaving_atom": 87}, {"atoms": "Si2–O10", "group": "OH", "length_ang": 1.684, "bond_order": 0.69, "charge": -0.9, "hydrogen_bonds_accepted": 0, "angle_from_the_leaving_atom": 82}]}, {"point": "the products' complex", "molecules": "SiH₈N₂O₂F⁺ + Si₂H₇N + Cl⁻ + 2 H₂O", "free_energy_at_25_C_kJ_per_mol": {"ωB97M-V": -140.3, "PBE0-D3(BJ)": -132.2, "r²SCAN-D4": -138.9, "LC-ωPBE-D3(BJ)": -133.8, "ωB97M-V in C-PCM": -147.3}, "energy_without_thermal_terms_by_ωB97M-V_kJ_per_mol": -221.6, "centre": "Si2", "centre's_charge": 1.9, "centre's_neighbours": [{"atoms": "Si2–N5", "group": "NH(Si)(Si), which leaves", "length_ang": 4.268, "bond_order": 0, "charge": -1.19, "hydrogen_bonds_accepted": 1}, {"atoms": "Si2–N1", "group": "NH₃", "length_ang": 1.934, "bond_order": 0.46, "charge": -0.76, "hydrogen_bonds_accepted": 0}, {"atoms": "Si2–N3", "group": "NH₃", "length_ang": 1.937, "bond_order": 0.47, "charge": -0.76, "hydrogen_bonds_accepted": 0}, {"atoms": "Si2–O4", "group": "OH", "length_ang": 1.646, "bond_order": 0.75, "charge": -0.93, "hydrogen_bonds_accepted": 0}, {"atoms": "Si2–F8", "group": "F", "length_ang": 1.643, "bond_order": 0.57, "charge": -0.61, "hydrogen_bonds_accepted": 0}, {"atoms": "Si2–O11", "group": "OH", "length_ang": 1.636, "bond_order": 0.77, "charge": -0.94, "hydrogen_bonds_accepted": 0}]}], "another_path": {"mechanism": "associative: the centre takes a new group, and the bond breaks afterwards", "points": ["the reactants' complex", {"point": "saddle 7", "what": "Between the two ends of its descents, Si2–F8 forms, H24 moves from F8 to O12, H27 moves from O10 to N1 and H30 moves from O12 to O10.", "unstable_mode_per_cm": "253i", "that_mode_mostly_changes": ["F8–H24", "Si2–F8", "O12–H24"], "free_energy_at_25_C_kJ_per_mol": {"ωB97M-V": -8.3, "PBE0-D3(BJ)": -5.5, "r²SCAN-D4": -9.5, "LC-ωPBE-D3(BJ)": -6.7, "ωB97M-V in C-PCM": -6.6}, "energy_without_thermal_terms_by_ωB97M-V_kJ_per_mol": -83.7, "centre": "Si2", "centre's_charge": 1.78, "centre's_neighbours": [{"atoms": "Si2–N5", "group": "N(Si)(Si), which leaves", "length_ang": 1.725, "bond_order": 0.74, "charge": -1.33, "hydrogen_bonds_accepted": 0}, {"atoms": "Si2–N1", "group": "NH₂", "length_ang": 1.712, "bond_order": 0.83, "charge": -1.0, "hydrogen_bonds_accepted": 1, "angle_from_the_leaving_atom": 122}, {"atoms": "Si2–N3", "group": "NH₃", "length_ang": 1.899, "bond_order": 0.49, "charge": -0.78, "hydrogen_bonds_accepted": 0, "angle_from_the_leaving_atom": 99}, {"atoms": "Si2–O4", "group": "OH", "length_ang": 1.632, "bond_order": 0.78, "charge": -0.9, "hydrogen_bonds_accepted": 0, "angle_from_the_leaving_atom": 111}, {"atoms": "Si2–F8", "group": "F", "length_ang": 2.187, "bond_order": 0.21, "charge": -0.58, "hydrogen_bonds_accepted": 1, "angle_from_the_leaving_atom": 86}], "other_changing_bonds": [{"atoms": "F8–H24", "length_ang": 1.185, "bond_order": 0.37}, {"atoms": "O10–H30", "length_ang": 1.567, "bond_order": 0.18}, {"atoms": "O12–H24", "length_ang": 1.167, "bond_order": 0.46}, {"atoms": "O12–H30", "length_ang": 1.025, "bond_order": 0.66}]}, "intermediate 2", "saddle 3", "intermediate 3", "saddle 4", "intermediate 4", "saddle 5", "intermediate 5", "saddle 6", "the products' complex"]}, "other_minima": [{"point": "intermediate 6", "what": "an adduct", "molecules": "Si₃H₁₄N₃O₂⁺ + HF + Cl⁻ + 2 H₂O", "free_energy_at_25_C_kJ_per_mol": {"ωB97M-V": -78.3, "PBE0-D3(BJ)": -75.5, "r²SCAN-D4": -78.3, "LC-ωPBE-D3(BJ)": -80.7, "ωB97M-V in C-PCM": -78.4}, "energy_without_thermal_terms_by_ωB97M-V_kJ_per_mol": -164.5, "centre": "Si2", "centre's_charge": 1.78, "centre's_neighbours": [{"atoms": "Si2–N5", "group": "N(Si)(Si), which leaves", "length_ang": 1.75, "bond_order": 0.68, "charge": -1.34, "hydrogen_bonds_accepted": 0}, {"atoms": "Si2–N1", "group": "NH₃", "length_ang": 1.965, "bond_order": 0.44, "charge": -0.75, "hydrogen_bonds_accepted": 0, "angle_from_the_leaving_atom": 92}, {"atoms": "Si2–N3", "group": "NH₃", "length_ang": 1.991, "bond_order": 0.44, "charge": -0.76, "hydrogen_bonds_accepted": 0, "angle_from_the_leaving_atom": 91}, {"atoms": "Si2–O4", "group": "OH", "length_ang": 1.648, "bond_order": 0.76, "charge": -0.91, "hydrogen_bonds_accepted": 0, "angle_from_the_leaving_atom": 117}, {"atoms": "Si2–O11", "group": "OH", "length_ang": 1.657, "bond_order": 0.74, "charge": -0.88, "hydrogen_bonds_accepted": 1, "angle_from_the_leaving_atom": 118}]}], "net_reaction": {"about": "That bond's reaction with the neutral reagent, between separate molecules in the continuum with no explicit water, each at 1 mol/L but for water, which is pure. Against eight measured equilibria, ωB97M-V's net reactions are 28 kJ/mol (109%) too favourable for the four in which HF replaces a borate's OH, and 6 (47%) off on average for the rest. Against the NBS tables (Wagman et al., J. Phys. Chem. Ref. Data 11, Suppl. 2, 1982), ωB97M-V in SMD hydrates a lone HF 14 kJ/mol (43%) too weakly, and a water 4 kJ/mol (16%) too strongly, which by itself makes the side with HF too high.", "smiles": "F + N[Si](N)(O)N([SiH3])[SiH3] >> N[Si](N)(O)F + [SiH3]N[SiH3]", "free_energy_at_25_C_kJ_per_mol": {"ωB97M-V": -82.5, "PBE0-D3(BJ)": -77.9, "r²SCAN-D4": -87.3, "LC-ωPBE-D3(BJ)": -76.1, "CCSD(T)": -81.9, "ωB97M-V in C-PCM": -81.8}, "energy_without_thermal_terms_by_ωB97M-V_kJ_per_mol": -68.6}, "other_saddles_or_held_points": {"about": "These are the structures' own B3LYP-D4 energies, with no thermal terms, above the reactants' complex. None is on the paths above.", "list": [{"between": ["intermediate 6", "intermediate 4"], "is_a_saddle": true, "energy_kJ_per_mol": -8.6, "changing_bonds_ang": ["Si–F 2.36", "F–H 1.17", "O–H 1.18"]}, {"between": ["intermediate 5", "intermediate 3"], "is_a_saddle": true, "energy_kJ_per_mol": -4.6, "changing_bonds_ang": ["N–H 1.42", "O–H 1.15"]}, {"between": ["intermediate 6", "an adduct"], "is_a_saddle": true, "energy_kJ_per_mol": 3.7, "changing_bonds_ang": ["F–H 1.39", "O–H 1.15", "O–H 1.27", "O–H 1.05"]}, {"between": ["the products' complex", "an adduct"], "is_a_saddle": true, "energy_kJ_per_mol": 8.0, "changing_bonds_ang": ["Si–N 2.48"]}, {"between": ["intermediate 1", "an adduct"], "is_a_saddle": true, "energy_kJ_per_mol": 12.3, "changing_bonds_ang": ["N–H 1.34", "O–H 1.20"]}, {"between": ["the reactants' complex", "an adduct"], "is_a_saddle": true, "energy_kJ_per_mol": 39.3, "changing_bonds_ang": ["Si–O 3.41", "N–H 1.23", "F–H 1.20"]}]}, "starts_in_the_search": 10608, "series": ["Si–N(SiH₃)₂, with NH₂ or OH on the centre, in which what changes is the number of OH groups on the centre", "Si(NH₂)₂(OH)–N(SiH₃)₂ with each etchant"], "structures_ang": {"the separate cluster": ["N 1.987 1.061 -0.650", "Si 0.442 0.920 0.064", "N -0.591 1.899 -0.873", "O 0.625 1.279 1.675", "N -0.298 -0.651 0.162", "Si -0.706 -1.479 -1.315", "Si -0.677 -1.384 1.695", "H 2.804 0.683 -0.176", "H 2.095 1.005 -1.660", "H -1.601 1.843 -0.770", "H -0.300 2.818 -1.198", "H 1.101 2.090 1.905", "H -0.417 -2.929 -1.187", "H 0.102 -0.922 -2.426", "H -2.144 -1.333 -1.663", "H 0.535 -1.674 2.501", "H -1.361 -2.672 1.405", "H -1.596 -0.552 2.509"], "the reactants' complex": ["N 1.045 0.973 1.481", "Si 0.399 -0.373 0.693", "N 0.828 -0.078 -1.069", "O -1.204 -0.619 0.669", "N 1.123 -1.832 1.200", "Si 2.862 -1.932 1.400", "Si 0.117 -3.215 1.605", "F -1.295 -1.073 -2.760", "Cl -0.744 3.824 0.723", "O 0.120 2.531 -1.930", "O -2.741 1.511 0.196", "O -2.167 1.149 -2.465", "H 0.715 1.912 1.233", "H 1.223 0.914 2.482", "H 0.648 0.910 -1.370", "H 1.818 -0.261 -1.275", "H -1.828 0.146 0.538", "H 3.493 -0.950 0.486", "H 3.273 -1.628 2.793", "H 3.317 -3.299 1.056", "H 1.032 -4.282 2.075", "H -0.635 -3.698 0.424", "H -0.838 -2.893 2.690", "H -1.701 -0.130 -2.636", "H 0.263 -0.667 -1.705", "H -0.104 3.064 -1.123", "H 0.669 3.100 -2.491", "H -3.594 1.629 0.641", "H -2.194 2.308 0.423", "H -1.360 1.721 -2.433", "H -2.539 1.237 -1.554"], "saddle 1": ["N 1.155 0.258 -1.433", "Si 0.728 -0.067 0.186", "N 2.011 1.107 0.946", "O -0.589 0.540 0.915", "N 1.184 -1.544 0.928", "Si 0.377 -2.047 2.396", "Si 2.367 -2.547 0.122", "F -0.871 -1.328 -0.972", "Cl -1.565 3.393 0.446", "O -0.843 2.172 -2.399", "O -3.910 1.334 -0.059", "O -2.464 0.112 -1.930", "H 2.073 0.649 -1.641", "H 0.857 -0.389 -2.159", "H 1.875 2.087 0.665", "H 1.957 1.094 1.972", "H -0.865 1.485 0.785", "H 0.473 -0.986 3.428", "H -1.057 -2.348 2.167", "H 1.048 -3.272 2.890", "H 2.861 -3.560 1.081", "H 3.499 -1.705 -0.338", "H 1.798 -3.241 -1.061", "H -1.684 -0.631 -1.434", "H 2.980 0.866 0.705", "H -1.066 2.692 -1.594", "H -0.058 1.644 -2.123", "H -3.255 2.029 0.186", "H -4.042 0.819 0.753", "H -1.916 0.903 -2.220", "H -3.057 0.480 -1.209"], "intermediate 1": ["N 0.156 0.269 1.591", "Si -0.860 -0.443 0.342", "N 0.743 -0.454 -0.844", "O -1.571 0.435 -0.903", "N -0.997 -2.191 0.228", "Si -0.258 -3.161 1.463", "Si -1.960 -2.863 -1.051", "F -2.234 -0.221 1.336", "Cl 3.273 3.370 1.068", "O 2.201 2.098 -1.582", "O 0.341 2.869 1.246", "O -0.362 2.960 -1.213", "H 1.147 0.020 1.607", "H -0.215 0.190 2.539", "H 1.182 0.464 -1.019", "H 1.482 -1.064 -0.483", "H -0.857 2.111 -1.249", "H -0.815 -2.862 2.808", "H -0.480 -4.593 1.159", "H 1.205 -2.901 1.529", "H -3.357 -2.359 -1.010", "H -1.402 -2.507 -2.383", "H -1.979 -4.339 -0.919", "H 2.663 2.509 -0.811", "H 0.497 -0.828 -1.765", "H 2.808 2.186 -2.332", "H -2.493 0.675 -0.723", "H 1.336 3.075 1.238", "H 0.256 1.826 1.410", "H 0.015 3.006 0.272", "H 0.537 2.724 -1.549"], "saddle 2": ["N 0.173 0.299 1.571", "Si -0.864 -0.433 0.323", "N 0.723 -0.436 -0.870", "O -1.592 0.443 -0.908", "N -0.985 -2.179 0.233", "Si -0.294 -3.136 1.508", "Si -1.906 -2.874 -1.068", "F -2.215 -0.208 1.343", "Cl 3.333 3.311 1.035", "O 2.171 2.104 -1.595", "O 0.372 2.819 1.283", "O -0.391 2.996 -1.213", "H 1.155 0.011 1.584", "H -0.195 0.197 2.519", "H 1.162 0.483 -1.048", "H 1.466 -1.048 -0.518", "H -0.887 2.150 -1.248", "H -0.904 -2.820 2.826", "H -0.504 -4.572 1.211", "H 1.164 -2.871 1.626", "H -3.320 -2.417 -1.046", "H -1.335 -2.483 -2.384", "H -1.876 -4.349 -0.947", "H 2.652 2.496 -0.825", "H 0.469 -0.807 -1.791", "H 2.773 2.179 -2.350", "H -2.513 0.682 -0.719", "H 1.360 3.019 1.255", "H 0.273 1.691 1.416", "H 0.030 3.000 0.341", "H 0.507 2.755 -1.544"], "intermediate 2": ["N -2.033 0.813 -0.222", "Si -0.180 0.450 0.194", "N 1.718 0.025 0.199", "O -0.601 -1.128 0.312", "N -0.143 1.364 1.675", "Si 0.167 3.077 1.630", "Si -0.429 0.498 3.161", "F 0.168 1.358 -1.135", "Cl 0.033 -2.898 -3.121", "O 2.422 -0.991 -2.427", "O -2.263 -0.737 -2.692", "O 1.019 -3.203 -0.164", "H -2.668 0.451 0.495", "H -2.246 1.808 -0.337", "H 1.986 -0.612 0.956", "H 2.016 -0.409 -0.698", "H 0.056 -1.870 0.251", "H 1.518 3.356 1.076", "H 0.080 3.622 3.003", "H -0.823 3.767 0.763", "H -0.263 1.435 4.296", "H 0.532 -0.625 3.311", "H -1.800 -0.072 3.199", "H -2.269 0.336 -1.111", "H -2.260 -0.219 -3.511", "H 1.667 -1.558 -2.712", "H 2.292 0.866 0.312", "H 2.405 -0.236 -3.036", "H -1.533 -1.389 -2.807", "H 0.703 -4.024 0.244", "H 0.728 -3.256 -1.106"], "saddle 3": ["N -2.294 0.904 -0.130", "Si -0.423 0.529 0.124", "N 1.407 0.039 -0.219", "O -0.860 -1.037 0.433", "N -0.196 1.336 1.656", "Si 0.129 3.045 1.693", "Si -0.321 0.371 3.099", "F -0.162 1.739 -0.988", "Cl 0.125 -3.397 -2.905", "O 2.255 -1.090 -2.778", "O -1.050 -0.477 -2.424", "O 0.894 -3.067 0.095", "H -2.875 0.466 0.591", "H -2.515 1.904 -0.138", "H 1.761 -0.648 0.454", "H 1.583 -0.361 -1.162", "H -0.203 -1.772 0.364", "H 1.407 3.375 1.011", "H 0.220 3.489 3.104", "H -0.951 3.816 1.025", "H 0.007 1.226 4.265", "H 0.628 -0.771 3.075", "H -1.689 -0.173 3.293", "H -2.593 0.520 -1.033", "H -0.603 0.046 -3.106", "H 1.628 -1.839 -2.908", "H 2.018 0.858 -0.147", "H 2.079 -0.494 -3.522", "H -0.733 -1.396 -2.574", "H 0.647 -3.859 0.596", "H 0.678 -3.281 -0.846"], "intermediate 3": ["N -2.389 0.799 0.122", "Si -0.555 0.177 0.258", "N 1.295 -0.445 0.099", "O -1.102 -1.347 0.784", "N -0.338 0.842 1.916", "Si 0.141 2.492 2.117", "Si -0.570 -0.222 3.262", "F -0.075 1.630 -0.486", "Cl 0.117 -3.340 -1.414", "O 2.279 -1.848 -3.208", "O -0.762 -0.421 -1.570", "O 0.882 0.484 -3.377", "H -2.951 0.446 0.902", "H -2.460 1.820 0.142", "H 1.742 -0.495 1.019", "H 1.368 -1.383 -0.317", "H -0.782 -2.134 0.306", "H 1.486 2.788 1.554", "H 0.202 2.809 3.567", "H -0.821 3.449 1.506", "H -0.269 0.536 4.508", "H 0.346 -1.393 3.256", "H -1.963 -0.721 3.404", "H -2.849 0.487 -0.738", "H -0.166 0.023 -2.260", "H 1.642 -2.400 -2.699", "H 1.868 0.181 -0.474", "H 2.400 -2.315 -4.049", "H -0.623 -1.398 -1.683", "H 1.438 1.214 -3.065", "H 1.471 -0.315 -3.382"], "saddle 4": ["N -1.013 1.784 -0.372", "Si 0.022 0.362 0.526", "N 1.348 1.737 0.976", "O -0.763 0.750 2.010", "N 1.074 -0.945 1.223", "Si 2.142 -1.829 0.191", "Si 0.973 -1.241 2.923", "F 0.837 0.229 -1.005", "Cl -4.049 1.469 -1.848", "O -1.268 -0.780 -0.011", "O -2.236 -0.881 -2.222", "O -0.059 -0.171 -3.540", "H -1.951 1.502 -0.701", "H -0.536 2.164 -1.196", "H 1.086 2.707 0.771", "H 2.230 1.567 0.484", "H -1.640 0.356 2.101", "H 1.444 -2.476 -0.951", "H 2.780 -2.922 0.974", "H 3.250 -1.008 -0.368", "H -0.361 -1.708 3.383", "H 1.359 -0.066 3.750", "H 1.935 -2.324 3.268", "H 1.559 1.707 1.978", "H 0.386 0.050 -2.694", "H -1.110 -1.678 0.318", "H -1.497 -0.608 -2.845", "H -1.750 -0.859 -1.151", "H -2.899 -0.123 -2.207", "H -1.180 2.571 0.262", "H -0.112 0.665 -4.028"], "intermediate 4": ["N -1.011 1.780 -0.371", "Si 0.015 0.346 0.528", "N 1.350 1.728 0.972", "O -0.755 0.754 2.020", "N 1.083 -0.949 1.232", "Si 2.151 -1.833 0.203", "Si 0.985 -1.238 2.932", "F 0.844 0.220 -1.004", "Cl -4.056 1.442 -1.890", "O -1.264 -0.775 -0.002", "O -2.243 -0.867 -2.255", "O -0.091 -0.148 -3.516", "H -1.949 1.495 -0.694", "H -0.536 2.153 -1.198", "H 1.094 2.696 0.757", "H 2.233 1.548 0.484", "H -1.627 0.350 2.120", "H 1.455 -2.487 -0.938", "H 2.794 -2.922 0.987", "H 3.257 -1.012 -0.361", "H -0.349 -1.701 3.399", "H 1.374 -0.061 3.757", "H 1.946 -2.322 3.282", "H 1.558 1.705 1.974", "H 0.371 0.056 -2.674", "H -1.108 -1.669 0.337", "H -1.482 -0.579 -2.863", "H -1.804 -0.870 -1.260", "H -2.912 -0.102 -2.230", "H -1.174 2.570 0.261", "H -0.148 0.696 -3.990"], "saddle 5": ["N -0.186 1.571 1.259", "Si -0.747 0.868 -0.484", "N -1.494 0.441 -2.274", "O -2.292 0.508 0.187", "N -0.206 -0.925 -0.131", "Si 0.806 -1.684 -1.383", "Si -1.438 -1.983 0.590", "F -1.184 2.493 -0.860", "Cl 0.469 -0.019 4.196", "O 0.848 1.112 -1.153", "O 3.071 0.892 0.402", "O 1.652 -0.928 1.630", "H 0.767 1.946 1.252", "H -0.237 0.935 2.068", "H -2.260 1.096 -2.457", "H -1.901 -0.495 -2.354", "H -2.927 1.236 0.175", "H 2.237 -1.408 -1.149", "H 0.605 -3.153 -1.280", "H 0.440 -1.296 -2.760", "H -0.770 -3.290 0.833", "H -1.883 -1.494 1.909", "H -2.578 -2.246 -0.318", "H -0.830 0.544 -3.046", "H 0.781 -0.899 0.872", "H 0.920 1.903 -1.706", "H 3.208 1.731 0.868", "H 1.310 -0.646 2.543", "H 2.317 1.056 -0.224", "H -0.800 2.357 1.489", "H 2.303 -0.222 1.309"], "intermediate 5": ["N 2.191 0.196 -1.554", "Si 0.767 0.574 -0.264", "N -0.398 -0.463 -1.415", "O 1.803 1.485 0.756", "N -0.819 1.023 0.871", "Si -1.893 2.309 0.191", "Si -0.364 1.323 2.593", "F 0.383 1.934 -1.227", "Cl -3.000 -1.285 0.449", "O -0.432 -3.137 0.719", "O 1.073 -0.880 0.599", "O 0.335 -3.308 -1.938", "H 2.454 -0.795 -1.569", "H 3.037 0.716 -1.304", "H -0.637 0.046 -2.270", "H -1.296 -0.729 -0.972", "H 1.881 2.419 0.520", "H -3.059 2.397 1.102", "H -2.344 1.910 -1.153", "H -1.176 3.597 0.208", "H 0.092 2.720 2.726", "H 0.626 0.344 3.070", "H -1.620 1.154 3.363", "H 1.961 0.461 -2.517", "H 1.699 -0.777 1.327", "H -1.326 -2.731 0.675", "H 0.021 -1.363 -1.704", "H -1.438 0.179 0.893", "H 0.157 -2.344 0.768", "H 1.262 -3.589 -1.950", "H 0.059 -3.388 -0.992"], "saddle 6": ["N 1.546 0.133 0.020", "Si 0.031 0.651 1.046", "N 0.887 2.174 1.744", "O -0.572 1.361 -0.366", "N -1.142 -1.440 -0.052", "Si -2.874 -1.202 0.086", "Si -0.386 -2.907 0.546", "F -1.420 0.932 1.856", "Cl 2.936 2.977 -0.680", "O 0.508 -0.500 2.179", "O 0.683 1.916 -2.741", "O 0.585 -0.870 -2.573", "H 2.179 -0.476 0.545", "H 2.100 0.956 -0.290", "H 1.435 1.968 2.587", "H 0.206 2.896 2.006", "H -1.462 1.731 -0.281", "H -3.255 -1.426 1.499", "H -3.237 0.163 -0.353", "H -3.625 -2.172 -0.756", "H -0.835 -4.091 -0.237", "H -0.792 -3.114 1.953", "H 1.083 -2.807 0.409", "H 1.537 2.613 1.058", "H -0.812 -1.229 -1.004", "H -0.122 -0.631 2.901", "H 1.501 2.285 -2.346", "H 0.707 0.070 -2.842", "H 0.119 1.784 -1.944", "H 1.287 -0.364 -0.851", "H 1.202 -1.380 -3.118"], "the products' complex": ["N -2.881 1.976 -1.760", "Si -1.832 0.550 -0.980", "N -0.742 -0.942 -0.400", "O -3.227 -0.136 -0.439", "N 2.303 -0.296 -0.342", "Si 2.980 -1.817 0.141", "Si 2.658 0.627 -1.767", "F -1.340 0.199 -2.508", "Cl -2.759 -2.028 1.975", "O 0.773 1.048 1.800", "O -0.998 1.665 -0.121", "O -0.206 -0.910 3.404", "H -2.302 2.653 -2.267", "H -3.391 2.503 -1.044", "H 0.273 -0.750 -0.453", "H -0.959 -1.238 0.563", "H -3.161 -0.808 0.283", "H 1.984 -2.569 0.945", "H 4.213 -1.680 0.962", "H 3.316 -2.578 -1.087", "H 2.881 -0.320 -2.886", "H 1.512 1.517 -2.073", "H 3.870 1.480 -1.633", "H -3.580 1.629 -2.425", "H -1.044 -1.259 3.014", "H 1.007 1.811 2.348", "H -0.911 -1.766 -0.984", "H 0.418 0.362 2.424", "H -0.340 1.408 0.577", "H -0.454 -0.596 4.288", "H 1.937 0.264 0.445"], "saddle 7": ["N 0.688 0.028 -1.377", "Si 0.106 -0.375 0.181", "N 1.674 0.230 1.065", "O -0.960 0.537 1.017", "N 0.096 -2.003 0.750", "Si -0.842 -2.405 2.165", "Si 0.939 -3.207 -0.188", "F -1.646 -0.929 -1.006", "Cl -0.846 3.628 0.968", "O -0.757 2.512 -1.973", "O 2.167 2.985 0.414", "O -2.786 0.920 -1.903", "H 1.686 0.179 -1.519", "H 0.266 -0.402 -2.197", "H 2.502 -0.329 0.829", "H 1.910 1.223 0.845", "H -0.888 1.524 1.039", "H -2.297 -2.220 1.943", "H -0.591 -3.827 2.498", "H -0.440 -1.559 3.316", "H 1.054 -4.445 0.615", "H 2.297 -2.714 -0.531", "H 0.237 -3.524 -1.458", "H -2.253 -0.010 -1.442", "H 1.569 0.169 2.083", "H -0.786 2.989 -1.110", "H -0.118 1.777 -1.816", "H 1.245 3.297 0.574", "H 2.290 3.068 -0.545", "H -2.059 1.640 -1.962", "H -3.456 1.243 -1.276"], "intermediate 6": ["N -2.077 0.780 -0.151", "Si -0.330 -0.045 0.206", "N 1.485 -0.808 0.506", "O 0.050 1.310 1.062", "N -1.067 -1.370 1.081", "Si -1.311 -1.199 2.796", "Si -1.520 -2.801 0.199", "F 2.590 2.167 0.811", "Cl 2.667 -0.713 -2.588", "O 0.059 2.408 -2.571", "O -0.161 -0.198 -1.436", "O 2.570 2.202 -1.569", "H -2.577 1.002 0.716", "H -1.994 1.660 -0.669", "H 1.507 -1.807 0.280", "H 2.231 -0.386 -0.060", "H 0.990 1.578 1.148", "H -0.022 -0.979 3.500", "H -1.947 -2.431 3.317", "H -2.187 -0.036 3.093", "H -2.068 -3.800 1.143", "H -0.340 -3.379 -0.497", "H -2.542 -2.493 -0.835", "H -2.696 0.175 -0.699", "H 1.654 2.418 -1.893", "H -0.572 2.988 -2.118", "H 1.769 -0.732 1.487", "H -0.180 1.501 -2.284", "H 0.710 -0.475 -1.818", "H 2.588 2.185 -0.252", "H 2.720 1.278 -1.903"]}, "run_times": ["search by a learned potential (OrbMol-v2) plus a model of solvation (31 atoms): 1,013 s on 32 vCPUs (AMD EPYC).", "convergence of saddles, with the descents to their ends, by B3LYP-D4 in C-PCM water, in PySCF, 13 runs (31 atoms): 427 to 1,442 s each on 16 vCPUs (AMD EPYC, Intel Xeon).", "relaxation of the lowest candidates by B3LYP-D4 in C-PCM water, in PySCF, 8 runs (31 atoms): 423 to 690 s each on 16 vCPUs (AMD EPYC).", "vibrations by B3LYP-D4 in C-PCM water, in PySCF, 15 runs (31 atoms): 627 to 1,059 s each on 32 vCPUs (AMD EPYC, Intel Xeon).", "def2-TZVPD single points in PySCF, in four functionals in SMD water, and in ωB97M-V also in C-PCM and a vacuum, 21 runs (31 atoms): 633 to 1,077 s each on 8 vCPUs (AMD EPYC, Intel Xeon).", "search by a learned potential (OrbMol-v2) plus a model of solvation, 2 runs (13 to 18 atoms): 113 to 255 s each on 16 vCPUs (AMD EPYC, Intel Xeon).", "relaxation of the lowest candidates by B3LYP-D4 in C-PCM water, in PySCF (18 atoms): 172 s on 8 vCPUs (AMD EPYC).", "vibrations by B3LYP-D4 in C-PCM water, in PySCF (18 atoms): 368 s on 16 vCPUs (AMD EPYC).", "relaxation of the lowest candidates by B3LYP-D4 in C-PCM water, in PySCF, 4 runs (2 to 13 atoms): 12 to 258 s each on 4 vCPUs (AMD EPYC).", "vibrations by B3LYP-D4 in C-PCM water, in PySCF, 4 runs (2 to 13 atoms): 7 to 166 s each on 4 vCPUs (AMD EPYC).", "search by a learned potential (OrbMol-v2) plus a model of solvation, 3 runs (2 to 10 atoms): 11 to 133 s each on 4 vCPUs (AMD EPYC).", "def2-TZVPD single points in PySCF, in four functionals in SMD water, and in ωB97M-V also in C-PCM and a vacuum, 5 runs (2 to 18 atoms): 11 to 301 s each on 4 vCPUs (AMD EPYC)."]}